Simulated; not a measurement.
{"formula": "LaRuSbO", "space_group": "P4/nmm", "property": "electric field gradients and quadrupole couplings", "method": {"name": "r²SCAN", "program": "dft", "known_error": "In our tests on 74 crystals, 83 quadrupole couplings of various elements lay typically 10% from the measured ones, and within 25% four times in five, though small ones can be far off."}, "notes": ["The gradients are for atoms at rest. Vzz is the tensor's principal value of largest size. A coupling is the size of eQVzz/h, for the isotope's tabulated quadrupole moment Q (Stone, IAEA, INDC(NDS)-0833, 2021).", "Spin–orbit coupling is left out, which can move the gradients at and beside Sb. In our tests it moved some heavy elements' by next to nothing, and Bi's in Bi₂Se₃ by over half."], "caution": "Some of these results are doubtful; see the notes after them.", "values": {"sites": {"La": {"Vzz_1e21_V_per_m2": 7.42, "asymmetry": 0.0, "isotope": "139La", "quadrupole_coupling_size_MHz": 37.0, "highest_NQR_line_MHz": 7.92}, "Ru": {"Vzz_1e21_V_per_m2": 3.94, "asymmetry": 0.0, "isotope": "101Ru", "quadrupole_coupling_size_MHz": 43.8, "highest_NQR_line_MHz": 13.1}, "Sb": {"Vzz_1e21_V_per_m2": -6.31, "asymmetry": 0.0, "Vzz_axis": "along c", "isotope": "121Sb", "quadrupole_coupling_size_MHz": 82.8, "highest_NQR_line_MHz": 24.9}, "O": {"Vzz_1e21_V_per_m2": 0.07, "asymmetry": 0.0, "isotope": "17O", "quadrupole_coupling_size_MHz": 0.042, "highest_NQR_line_MHz": 0.012}}}, "structure": {"origin_choice": 2, "cell": {"a": 4.257, "c": 8.922}, "sites": [["La", "2c", 0.25, 0.25, 0.3727], ["Ru", "2a", 0.75, 0.25, 0], ["Sb", "2c", 0.25, 0.25, 0.8377], ["O", "2b", 0.75, 0.25, 0.5]], "relaxed_in": "r²SCAN", "starting_structure": "a calculated one from the Alexandria database"}, "ground_state": {"method": "r²SCAN", "program": "dft", "energy_above_hull_meV_per_atom": 21, "magnetic_order": "none"}, "notes_on_the_results": {"notes": ["By Löwdin's projections, Sb's p orbital along the axis of Vzz holds 1.18 electrons, and the two across it 1.13 each on average. These counts move charge from anions to cations, so they compare only between sites with like neighbours, and to about 0.03 electron. In our tests an imbalance of under 0.2 electron followed the gradient poorly.", "At La, Ru and O, a coarser mesh of k-points may change the gradient by up to a quarter, or by 0.04 × 10²¹ V/m² where it is small."]}, "run_times": {"this_property": ["r²SCAN single point with electric field gradients (8 atoms, 2,352 k-points): 12 s on 16 vCPUs (AMD EPYC).", "r²SCAN single point with electric field gradients (8 atoms, 1,152 k-points): 24 s on 4 vCPUs (AMD EPYC).", "r²SCAN single point (8 atoms, 512 k-points): 19 s on 4 vCPUs (AMD EPYC).", "Together these used 6.1 vCPU-minutes."]}}